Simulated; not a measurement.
{"formula": "SnGeTe2", "space_group": "Pm", "property": "second-order optical susceptibility", "method": {"name": "r²SCAN perturbation theory to third order, for the electrons at low frequency with the ions held, on the structure from r²SCAN+rVV10", "program": "The DFT code, with our own scripts for the figures over directions", "known_error": "The error of these figures isn't known, since our tests against measurement counted no such run."}, "notes": ["The response has local fields but no excitons, and keeps r²SCAN's own gap, which is about 0.2 eV on its k-mesh, though a mesh can miss the band edges.", "Where a cation has a lone pair, as Pb, Bi and Sn can, r²SCAN can greatly overstate the polar distortion, as it did in PbTiO₃ and Sn₂P₂S₆.", "The remaining notes are on the crystal's structure and ground state.", "With spin–orbit coupling a gap in r²SCAN+rVV10 is usually too narrow, so it needn't be nearer the real one than the gap without."], "caution": "Some of these results are doubtful; see the notes after them.", "values": {"powder_d_pm_per_V": null, "largest_d_with_pump_and_harmonic_polarised_alike_pm_per_V": null}, "structure": {"cell": {"a": 4.478, "b": 4.32, "c": 6.234, "beta": 92.43}, "sites": [["Sn", "1a", 0, 0, 0], ["Ge", "1b", 0.4589, 0.5, 0.5198], ["Te", "1a", 0.0429, 0, 0.4858], ["Te", "1b", 0.5253, 0.5, 0.9706]], "relaxed_in": "r²SCAN+rVV10", "starting_structure": "an ordered model of a disordered alloy, made by putting other elements into a structure from the Materials Project or the Crystallography Open Database and relaxing it with the learned potential PET-OMat"}, "ground_state": {"method": "r²SCAN+rVV10", "program": "dft", "energy_above_hull_meV_per_atom": 34, "magnetic_order": "none"}, "notes_on_the_results": {"notes": ["This run failed a check, so its figures are only in these notes, as calculated, and aren't given as values. In r²SCAN+rVV10 the gap is only 0.14 eV, which is too small for us to rely on a response of third order. In r²SCAN+rVV10 the least direct gap is only 0.14 eV, which is too small for us to rely on a response of third order.", "d = χ⁽²⁾/2 in pm/V, with x along a, y along b and z normal to both: d₃₁ = +2523, d₁₂ = +2342, d₁₁ = +2232, d₃₂ = +1914, d₃₃ = −1750, d₁₃ = −114, and symmetry gives the rest.", "Kurtz and Perry's root mean square over orientations, as for a powder, is 2860 pm/V. With the pump and its harmonic polarised alike, d reaches 4646 pm/V, at θ = 69° from z and φ = 42° from x.", "The electrons' refractive index at low frequency is 5.722 for light polarised at θ = 31° from z and φ = 180° from x; 6.217 at θ = 59° from z and φ = 0° from x; 6.238 along b (x lies along a, and z is normal to a and b). Miller's ratio, the powder's d over the cube of the mean susceptibility of 35.8, is 0.062 pm/V. The run bounds its own numerical error at 15.3 pm/V in an entry of d.", "Spin–orbit coupling, which this response leaves out, closes the crystal's calculated gap, and if it closes the real one these values don't hold.", "The remaining notes are on the crystal's structure and ground state.", "In r²SCAN+rVV10, a gap as narrow as this crystal's is often half the real one, or less."]}, "run_times": {"this_property": ["r²SCAN DFPT Raman tensors and χ⁽²⁾ with their ground state (4 atoms, 120 k-points, 1,287-point k-mesh for the density and further k-points of its own for the field's response): 26 min on 16 vCPUs (AMD EPYC)."]}}